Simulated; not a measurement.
{"formula": "NaBiO3", "space_group": "R-3", "property": "relaxed structure and ground state", "method": {"name": "PBEsol", "program": "VASP 6.6.1", "in_general": "The crystal is relaxed with density functional theory in VASP, a plane-wave PAW code, using PBEsol, a GGA functional, with spin. DFT starts from a learned potential's guess (PET-MAD or PET-OMat) where that lies near the starting structure, and from the starting structure too where the guess goes far. A few collinear magnetic orders are tried wherever a moment survives, and the relaxation keeps the starting symmetry unless such an order lowers it. All this is at 0 K, for perfectly ordered crystals, without zero-point energy, spin–orbit coupling, a Hubbard U or long-range dispersion forces. VASP gives the energies, forces and stresses, and our own optimiser moves the atoms and the cell, with the stress corrected for the finite cutoff."}, "values": {"volume_Å3_per_atom": 14.55, "density_g_per_cm3": 6.39, "formation_energy_eV_per_atom": -1.206, "band_gap_eV": 1.26, "least_direct_gap_eV": 1.38, "magnetic_order": "none"}, "structure": {"cell": {"a": 5.603, "c": 16.05}, "sites": [["Na", "6c", 0, 0, 0.1379], ["Bi", "6c", 0, 0, 0.3428], ["O", "18f", 0.0169, 0.3883, 0.9253]], "relaxed_in": "PBEsol", "starting_structure": "a measured one from the Crystallography Open Database", "before_relaxation": {"space_group": "R-3", "cell": {"a": 5.567, "c": 15.989}, "sites": [["Na", "6c", 0, 0, 0.1446], ["Bi", "6c", 0, 0, 0.3428], ["O", "18f", 0.0174, 0.3888, 0.9256]]}}, "measured": ["Measured at an unlisted temperature: a = 5.567 Å and c = 15.989 Å (Kumada et al., Materials Research Bulletin 35, 2397, 2000; COD 1526788). The relaxed volume is 1.7% larger. In the measured cell, the relaxed fractional coordinates put every atom within 0.11 Å of its measured place."], "notes_on_the_results": {"notes": ["Relaxed NaBiO₃: space group R-3, 10 atoms in the primitive cell, 14.55 Å³ per atom, 6.39 g/cm³", "Neighbours: Na has 6 O (3 at 2.36 and 3 at 2.56 Å) [NaO₆ octahedron, angles 69 to 103°]. Bi has 6 O (3 at 2.11 and 3 at 2.15 Å) [BiO₆ octahedron, angles 81 to 98°]. O has 2 Bi at 2.11 and 2.15 Å and 2 Na at 2.36 and 2.56 Å. The shortest Bi–Bi distance is 3.25 Å, Na–Bi 3.29 Å and Na–Na 3.36 Å.", "Formation energy: −1.206 eV per atom, from bcc Na (space group Im-3m), rhombohedral Bi (space group R-3m) and O₂ molecules.", "Magnetism: no moments survive from a start with parallel spins.", "Band gap (PBEsol): 1.26 eV, indirect, from a point near k = (0.56, −0.39, 0.44) to Γ. The least direct gap is 1.38 eV, at Γ. Here k is in the reciprocal axes of the conventional cell."]}, "run_times": {"this_calculation": ["VASP, PBEsol single point, 2 runs (10 atoms): 24 s (50 k-points, spin-polarised, light settings) and 31 s (162 k-points) on 16 vCPUs.", "The learned potential PET-OMat, finite-difference Hessian to precondition DFT's relaxation (10 atoms): 8 s on 4 vCPUs (Intel Xeon).", "VASP, PBEsol relaxation (10 atoms, 50 k-points, 3 steps): 58 s on 16 vCPUs (Intel Xeon).", "VASP, PBEsol single point with band energies (10 atoms, 4×4×4 k-mesh, bands at 130 k-points): 54 s on 16 vCPUs (AMD EPYC).", "Together these used 45 vCPU-minutes."]}}